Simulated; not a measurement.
{"formula": "ZnIn2Te4", "space_group": "I-42m", "property": "refractive index and optical absorption", "method": {"name": "r²SCAN with spin–orbit coupling, by independent particles, with the shift that would give HSE06's gap without the coupling, and without excitons, local fields or phonons", "program": "dft", "known_error": "In our tests it missed 15 measured gaps of compounds of Tl, Pb or Bi by 0.4 eV on average, mostly too low, and eight refractive indices were 4% too high."}, "notes": ["Each transition is smeared by 0.1 eV, which limits how well an onset is placed.", "The onsets share the error of HSE06's gap. In our tests on 150 semiconductors to which it gave 1 to 4 eV, HSE06 missed the measured gap by 0.3 eV on average, and was up to about 1 eV too narrow in ionic ones.", "The remaining notes are on the crystal's structure and ground state.", "Without spin–orbit coupling, a narrow gap in r²SCAN+rVV10 of a compound of Sb, Te, Hg or Tl can be too wide as well as too narrow.", "With spin–orbit coupling a gap in r²SCAN+rVV10 is usually too narrow, so it needn't be nearer the real one than the gap without."], "caution": "Some of these results are doubtful; see the notes after them.", "structure": {"cell": {"a": 6.195, "c": 12.246}, "sites": [["Zn", "2a", 0, 0, 0], ["In", "4d", 0, 0.5, 0.25], ["Te", "8i", 0.2363, 0.2363, 0.3927]], "relaxed_in": "r²SCAN+rVV10", "starting_structure": "a calculated one from the Alexandria database"}, "values": {"refractive_index_at_long_wavelengths": 2.95, "electronic_permittivity": 8.69, "refractive_index_at_589_nm": 3.43, "refractive_index_at_589_nm_by_polarisation": {"across c": 3.37, "along c": 3.55}, "birefringence_at_long_wavelengths": 0.057, "birefringence_at_589_nm": 0.185, "abbe_number": null, "onset_of_direct_absorption_at_1_per_μm_eV": 1.34, "onset_above_band_gap_eV": 0.16, "onset_of_direct_absorption_at_10_per_μm_eV": 2.3, "direct_absorption_at_589_nm_per_μm": 5.8, "efficiency_of_an_ideal_solar_cell_0.5_μm_thick_by_direct_absorption_percent": 28.1}, "ground_state": {"method": "r²SCAN+rVV10", "program": "dft", "energy_above_hull_meV_per_atom": 0, "magnetic_order": "none"}, "notes_on_the_results": {"notes": ["Every transition is moved up by 0.32 eV, which without the coupling would make the least direct gap 1.45 eV, as in HSE06. The coupling narrows r²SCAN's least direct gap by 0.26 eV, to 0.86 eV, which the shift makes 1.18 eV. It narrows r²SCAN's band gap by 0.26 eV, and the same change turns the 1.45 eV in HSE06 into 1.18 eV.", "Some polarisation reaches 1 per μm at 1.30 eV, and at 1.49 eV all of them do, a spread of 0.19 eV. By axis, it is first reached at 1.30 eV across c and 1.49 eV along c.", "Up to 8 eV, the mean ε₂, smoothed, has a peak of 13 at 4.5 eV.", "Light of 589 nm lies above the direct gap, so the index there is the real part of a complex one, which we haven't tested and which can change fast with the wavelength. The mean index rises by 0.2555 from 656 to 486 nm, for an Abbe number of 9.5, which doesn't count, since the crystal absorbs at or near those wavelengths.", "Sunlight (AM1.5G) offers 40.8 mA/cm² above the band gap of 1.18 eV, of which a film 500 nm thick on a mirror, with no reflection at its front, absorbs 34.5. With only the radiative loss of a perfect absorber with that gap, a film's efficiency would be 28.1%.", "Without the coupling, by the same functional and shift, absorption would reach 1 per μm at 1.54 eV, which is 0.09 eV above its band gap of 1.45 eV; the spread between polarisations would be 0.29 eV; at 589 nm the absorption would be 5.1 per μm and the index 3.44; a film's efficiency would be 28.8%."]}, "run_times": {"this_property": ["r²SCAN single point, 2 runs (7 atoms): 10 s (36 k-points) and 15 s (200 k-points) on 4 vCPUs (AMD EPYC).", "r²SCAN single point with band energies, 2 runs (7 atoms, 36 k-points): 12 s (bands at 12 k-points) and 18 s (bands at 49 k-points) on 4 vCPUs (AMD EPYC).", "HSE06 single point with band energies (7 atoms, 75 k-points, bands at 3 k-points): 33 s on 16 vCPUs (AMD EPYC).", "r²SCAN+SOC single point with band energies (7 atoms, 36 k-points, with a search for the band edges over many further k-points): 18 s on 16 vCPUs (AMD EPYC).", "r²SCAN+SOC single point with independent-particle optics (7 atoms, 5×5×5 k-mesh, 20×20×20 k-mesh for the optics, 82 empty bands): 22 min on 32 vCPUs (AMD EPYC).", "r²SCAN single point with independent-particle optics (7 atoms, 5×5×5 k-mesh, 20×20×20 k-mesh for the optics, 41 empty bands): 5.1 min on 16 vCPUs (AMD EPYC).", "r²SCAN single point with independent-particle optics (7 atoms, 75 k-points, 41 empty bands): 81 s on 4 vCPUs (AMD EPYC).", "Together these used 14 vCPU-hours."]}}